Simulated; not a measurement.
{"formula": "ZrFeIn5", "space_group": "P4/mmm", "property": "Bader charges", "method": {"name": "r²SCAN, with Bader's analysis of the density", "program": "our DFT code", "known_error": "In our tests on over 100 crystals, our DFT code's and VASP's mean charges of an element differed by 0.01 e in the median, and by about 0.3 e at most, in perchlorates, where our DFT code's match a calculation with all the electrons."}, "notes": ["Sites are numbered by element in the order of the structure's list, and are given only where an element's atoms differ by 0.05 e or more.", "A Bader charge is not an oxidation state: in a salt it's usually smaller, and in an alloy it also counts how the atoms share the space.", "Our own script averages the atoms' charges, and gives any maximum of the density on a bond between two like atoms of a non-metal or metalloid to those atoms.", "Electrons between the atoms, as in an electride, count as an atom's unless the density has a maximum there.", "The remaining notes are on the crystal's structure and ground state.", "r²SCAN puts the magnetic metals Cr, Fe and Co too low in energy beside many of their compounds, so one that has been made can seem unstable, most of all where that element is among its competing phases.", "r²SCAN can give a metal moments that are too large, or that the real one lacks, and can choose the wrong order."], "values": {"mean_charges_e": {"Zr": 1.19, "Fe": -0.09, "In": -0.22}, "charges_of_unlike_sites_e": {"In1": -0.42, "In2": -0.17}, "mean_basin_volumes_Å3": {"Zr": 17.6, "Fe": 14.8, "In": 23.6}}, "structure": {"cell": {"a": 4.492, "c": 7.445}, "sites": [["Zr", "1a", 0, 0, 0], ["Fe", "1b", 0, 0, 0.5], ["In", "1c", 0.5, 0.5, 0], ["In", "4i", 0, 0.5, 0.2991]], "relaxed_in": "r²SCAN", "starting_structure": "a guess, made by putting other elements into a known structure and scaling its cell"}, "ground_state": {"method": "r²SCAN", "program": "our DFT code", "energy_above_hull_meV_per_atom": 86, "magnetic_order": "antiferromagnetic"}, "run_times": {"this_property": ["Our DFT code, r²SCAN single point with Bader charges (14 atoms, 288 k-points, spin-polarised): 28 s on 16 vCPUs (AMD EPYC)."]}}